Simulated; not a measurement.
{"material": "amorphous Ga₀.₉Lu₀.₁O₁.₀₉N₀.₂₇ on GaN", "family": "amorphous insulators on GaN and silicon carbide", "design": {"channel": "GaN", "host": "Ga", "guest": "Lu", "share": 0.1, "nitrogen": 0.2}, "what": "one periodic stack of amorphous Ga₀.₉Lu₀.₁O₁.₀₉N₀.₂₇ and GaN(0001), with two interfaces", "formula": "Ga171Lu6H18N137O69", "method": "Quenched from the melt with the learned potential PET-MAD, and partly relaxed in r²SCAN with the channel's inner planes held. The barriers use this stack's line-up, HSE06 edges for the channel, and dielectric-dependent PBE0 edges for the vibrating glass. The channel is two mirrored halves, whose backs are capped with hydrogen and face each other across a gap.", "check_against_measurements": {"summary": "Barriers for holes were compared with 18 photoemission values from three groups, mostly of simple oxides on GaN. A change of insulator within one group's values was 0.63 eV off, against 1.03 eV for predicting no change, but among the metal oxides alone it was hardly better than predicting no change. Barriers for electrons failed the same check (1.6 eV off, no better than no change), and oxynitrides, the interface's own dipole and the other properties are unchecked.", "properties": {"barrier for holes": {"bar": "missed, with an error in a change of 0.63 eV, where 0.5 was allowed and predicting no change gives 1.03", "least_change_taken_as_resolved": "0.65 eV"}}, "failed": {"barrier for electrons": "an error in a change of 1.63 eV, against a bar of 0.50 and 1.60 for predicting no change"}}, "known_limit": "Against 12 measured cases on GaN and SiC, ten of this method's conduction edges were within about 0.8 eV, as often high as low. MgO's was about 3 eV too low, and that of an oxide of Al and Ti 1.5 eV too high. So a change in the barrier for electrons between insulators was no better than predicting none.", "caveats": ["By our own rule, a cell is partly crystallised if its cations' strongest Bragg peak is over half a perfect crystal's. Glassy ones have 0.15 to 0.4 of it, and some lie between.", "The hybrid's gaps of these glasses can miss those of real films by about 2 eV either way. Silica's is 9.9 eV against a measured 8.9 (Afanas'ev and Stesmans, 2000), and MgO's barriers on GaN are 2.3 eV for holes and 0.1 for electrons, against a measured 1.2 and 2.8 (Supardan and colleagues, 2019)."], "against_photoemission": "This very pair wasn't compared. In the check's Ga₂O₃ on GaN, the insulator's conduction edge over the channel's valence edge is 0.38 eV below one group's measured value, and the barrier for holes is within 0.1 eV of one group's measured value. Nitrogen moves the valence edge, and this design may miss by another amount.", "quench_ps": 13.8, "partly_crystallised": false, "strongest_bragg_peak_of_the_cations": 0.153, "barriers_ev": {"electrons": 0.131, "holes": 0.71}, "r2scan_gap_at_one_k_point_ev": 1.779, "largest_force_left_ev_angstrom": 0.054, "structure_from_learned_potential": {"lattice_angstrom": [[9.567, 5.524, 0.0], [-9.567, 5.524, 0.0], [0.0, 0.0, 48.227]], "sites_fractional": [["Ga", 0.0051, 0.5064, 0.5793], ["Ga", 0.1661, 0.8343, 0.5838], ["Ga", 0.0005, 0.9987, 0.5826], ["Ga", 0.1641, 0.3321, 0.5825], ["Ga", 0.3314, 0.6663, 0.5813], ["Ga", 0.3334, 0.1726, 0.5809], ["Ga", 0.4992, 0.5024, 0.5809], ["Ga", 0.6626, 0.8325, 0.5822], ["Ga", 0.5031, 0.0013, 0.5827], ["Ga", 0.6704, 0.331, 0.5825], ["Ga", 0.8347, 0.6674, 0.5797], ["Ga", 0.8348, 0.1688, 0.5796], ["N", 0.1696, 0.6731, 0.5675], ["N", 0.3346, 0.0031, 0.5703], ["N", 0.164, 0.1661, 0.5685], ["N", 0.3306, 0.4981, 0.5686], ["N", 0.4989, 0.8337, 0.5684], ["N", 0.5052, 0.3371, 0.5687], ["N", 0.6661, 0.6681, 0.5682], ["N", 0.8327, 0.9978, 0.5694], ["N", 0.6663, 0.1655, 0.5678], ["N", 0.8331, 0.4986, 0.5685], ["N", 0.0022, 0.8354, 0.5683], ["N", 0.0024, 0.3365, 0.5675], ["Ga", 0.1675, 0.6683, 0.5276], ["Ga", 0.3334, 0.9998, 0.5289], ["Ga", 0.166, 0.1666, 0.528], ["Ga", 0.3326, 0.4996, 0.5281], ["Ga", 0.5, 0.8336, 0.5281], ["Ga", 0.5012, 0.334, 0.5281], ["Ga", 0.6663, 0.6671, 0.5278], ["Ga", 0.8333, 0.999, 0.5283], ["Ga", 0.666, 0.1663, 0.5277], ["Ga", 0.8327, 0.499, 0.5278], ["Ga", 0.0013, 0.8342, 0.528], ["Ga", 0.001, 0.3339, 0.5275], ["N", 0.0, 0.5, 0.5147], ["N", 0.1667, 0.8333, 0.5147], ["N", 0.0, 0.0, 0.5147], ["N", 0.1667, 0.3333, 0.5147], ["N", 0.3333, 0.6667, 0.5147], ["N", 0.3333, 0.1667, 0.5147], ["N", 0.5, 0.5, 0.5147], ["N", 0.6667, 0.8333, 0.5147], ["N", 0.5, 0.0, 0.5147], ["N", 0.6667, 0.3333, 0.5147], ["N", 0.8333, 0.6667, 0.5147], ["N", 0.8333, 0.1667, 0.5147], ["Ga", 0.0, 0.5, 0.4741], ["Ga", 0.1667, 0.8333, 0.4741], ["Ga", 0.0, 0.0, 0.4741], ["Ga", 0.1667, 0.3333, 0.4741], ["Ga", 0.3333, 0.6667, 0.4741], ["Ga", 0.3333, 0.1667, 0.4741], ["Ga", 0.5, 0.5, 0.4741], ["Ga", 0.6667, 0.8333, 0.4741], ["Ga", 0.5, 0.0, 0.4741], ["Ga", 0.6667, 0.3333, 0.4741], ["Ga", 0.8333, 0.6667, 0.4741], ["Ga", 0.8333, 0.1667, 0.4741], ["N", 0.1667, 0.6667, 0.4608], ["N", 0.3333, 1.0, 0.4608], ["N", 0.1667, 0.1667, 0.4608], ["N", 0.3333, 0.5, 0.4608], ["N", 0.5, 0.8333, 0.4608], ["N", 0.5, 0.3333, 0.4608], ["N", 0.6667, 0.6667, 0.4608], ["N", 0.8333, 1.0, 0.4608], ["N", 0.6667, 0.1667, 0.4608], ["N", 0.8333, 0.5, 0.4608], ["N", 0.0, 0.8333, 0.4608], ["N", 1.0, 0.3333, 0.4608], ["Ga", 0.1667, 0.6667, 0.4202], ["Ga", 0.3333, 1.0, 0.4202], ["Ga", 0.1667, 0.1667, 0.4202], ["Ga", 0.3333, 0.5, 0.4202], ["Ga", 0.5, 0.8333, 0.4202], ["Ga", 0.5, 0.3333, 0.4202], ["Ga", 0.6667, 0.6667, 0.4202], ["Ga", 0.8333, 1.0, 0.4202], ["Ga", 0.6667, 0.1667, 0.4202], ["Ga", 0.8333, 0.5, 0.4202], ["Ga", 0.0, 0.8333, 0.4202], ["Ga", 1.0, 0.3333, 0.4202], ["N", 0.0, 0.5, 0.407], ["N", 0.1667, 0.8333, 0.407], ["N", 0.0, 0.0, 0.407], ["N", 0.1667, 0.3333, 0.407], ["N", 0.3333, 0.6667, 0.407], ["N", 0.3333, 0.1667, 0.407], ["N", 0.5, 0.5, 0.407], ["N", 0.6667, 0.8333, 0.407], ["N", 0.5, 0.0, 0.407], ["N", 0.6667, 0.3333, 0.407], ["N", 0.8333, 0.6667, 0.407], ["N", 0.8333, 0.1667, 0.407], ["Ga", 0.0, 0.5, 0.3664], ["Ga", 0.1667, 0.8333, 0.3664], ["Ga", 0.0, 0.0, 0.3664], ["Ga", 0.1667, 0.3333, 0.3664], ["Ga", 0.3333, 0.6667, 0.3664], ["Ga", 0.3333, 0.1667, 0.3664], ["Ga", 0.5, 0.5, 0.3664], ["Ga", 0.6667, 0.8333, 0.3664], ["Ga", 0.5, 0.0, 0.3664], ["Ga", 0.6667, 0.3333, 0.3664], ["Ga", 0.8333, 0.6667, 0.3664], ["Ga", 0.8333, 0.1667, 0.3664], ["N", 0.1667, 0.6667, 0.3531], ["N", 0.3333, 1.0, 0.3531], ["N", 0.1667, 0.1667, 0.3531], ["N", 0.3333, 0.5, 0.3531], ["N", 0.5, 0.8333, 0.3531], ["N", 0.5, 0.3333, 0.3531], ["N", 0.6667, 0.6667, 0.3531], ["N", 0.8333, 1.0, 0.3531], ["N", 0.6667, 0.1667, 0.3531], ["N", 0.8333, 0.5, 0.3531], ["N", 0.0, 0.8333, 0.3531], ["N", 1.0, 0.3333, 0.3531], ["H", 0.3333, 1.0, 0.3319], ["H", 0.1667, 0.1667, 0.3319], ["H", 0.3333, 0.5, 0.3319], ["H", 0.5, 0.8333, 0.3319], ["H", 0.6667, 0.6667, 0.3319], ["H", 0.6667, 0.1667, 0.3319], ["H", 0.8333, 0.5, 0.3319], ["H", 0.0, 0.8333, 0.3319], ["H", 1.0, 0.3333, 0.3319], ["Ga", 0.9978, 0.4947, 0.9996], ["Ga", 0.1646, 0.8295, 0.0035], ["Ga", 0.9967, 0.9972, 0.9993], ["Ga", 0.1612, 0.3308, 0.0003], ["Ga", 0.3271, 0.6637, 0.0021], ["Ga", 0.3297, 0.1611, 0.001], ["Ga", 0.4928, 0.4961, 0.0023], ["Ga", 0.6599, 0.8321, 0.999], ["Ga", 0.5003, 0.0026, 0.0026], ["Ga", 0.6678, 0.3366, 0.9997], ["Ga", 0.8312, 0.6687, 0.9986], ["Ga", 0.8357, 0.1644, 0.9962], ["N", 0.1593, 0.6598, 0.0147], ["N", 0.3324, 0.9986, 0.015], ["N", 0.1631, 0.1635, 0.0131], ["N", 0.3277, 0.4969, 0.0142], ["N", 0.497, 0.8327, 0.0139], ["N", 0.4977, 0.3299, 0.0138], ["N", 0.6625, 0.666, 0.0123], ["N", 0.8294, 0.9964, 0.0121], ["N", 0.6718, 0.1703, 0.0124], ["N", 0.8338, 0.5032, 0.0123], ["N", 0.9948, 0.8313, 0.0136], ["N", 0.9955, 0.329, 0.0131], ["Ga", 0.1653, 0.665, 0.0546], ["Ga", 0.3336, 0.0003, 0.0549], ["Ga", 0.166, 0.1661, 0.0537], ["Ga", 0.3322, 0.4993, 0.0544], ["Ga", 0.5003, 0.8332, 0.0542], ["Ga", 0.5001, 0.3325, 0.0541], ["Ga", 0.6669, 0.6675, 0.0534], ["Ga", 0.833, 0.0001, 0.053], ["Ga", 0.6691, 0.1681, 0.0533], ["Ga", 0.834, 0.501, 0.0533], ["Ga", 0.9984, 0.8331, 0.0539], ["Ga", 0.9989, 0.3323, 0.0535], ["N", 0.0, 0.5, 0.0671], ["N", 0.1667, 0.8333, 0.0671], ["N", 0.0, 0.0, 0.0671], ["N", 0.1667, 0.3333, 0.0671], ["N", 0.3333, 0.6667, 0.0671], ["N", 0.3333, 0.1667, 0.0671], ["N", 0.5, 0.5, 0.0671], ["N", 0.6667, 0.8333, 0.0671], ["N", 0.5, 0.0, 0.0671], ["N", 0.6667, 0.3333, 0.0671], ["N", 0.8333, 0.6667, 0.0671], ["N", 0.8333, 0.1667, 0.0671], ["Ga", 0.0, 0.5, 0.1077], ["Ga", 0.1667, 0.8333, 0.1077], ["Ga", 0.0, 0.0, 0.1077], ["Ga", 0.1667, 0.3333, 0.1077], ["Ga", 0.3333, 0.6667, 0.1077], ["Ga", 0.3333, 0.1667, 0.1077], ["Ga", 0.5, 0.5, 0.1077], ["Ga", 0.6667, 0.8333, 0.1077], ["Ga", 0.5, 0.0, 0.1077], ["Ga", 0.6667, 0.3333, 0.1077], ["Ga", 0.8333, 0.6667, 0.1077], ["Ga", 0.8333, 0.1667, 0.1077], ["N", 0.1667, 0.6667, 0.121], ["N", 0.3333, 1.0, 0.121], ["N", 0.1667, 0.1667, 0.121], ["N", 0.3333, 0.5, 0.121], ["N", 0.5, 0.8333, 0.121], ["N", 0.5, 0.3333, 0.121], ["N", 0.6667, 0.6667, 0.121], ["N", 0.8333, 1.0, 0.121], ["N", 0.6667, 0.1667, 0.121], ["N", 0.8333, 0.5, 0.121], ["N", 0.0, 0.8333, 0.121], ["N", 1.0, 0.3333, 0.121], ["Ga", 0.1667, 0.6667, 0.1616], ["Ga", 0.3333, 1.0, 0.1616], ["Ga", 0.1667, 0.1667, 0.1616], ["Ga", 0.3333, 0.5, 0.1616], ["Ga", 0.5, 0.8333, 0.1616], ["Ga", 0.5, 0.3333, 0.1616], ["Ga", 0.6667, 0.6667, 0.1616], ["Ga", 0.8333, 1.0, 0.1616], ["Ga", 0.6667, 0.1667, 0.1616], ["Ga", 0.8333, 0.5, 0.1616], ["Ga", 0.0, 0.8333, 0.1616], ["Ga", 1.0, 0.3333, 0.1616], ["N", 0.0, 0.5, 0.1748], ["N", 0.1667, 0.8333, 0.1748], ["N", 0.0, 0.0, 0.1748], ["N", 0.1667, 0.3333, 0.1748], ["N", 0.3333, 0.6667, 0.1748], ["N", 0.3333, 0.1667, 0.1748], ["N", 0.5, 0.5, 0.1748], ["N", 0.6667, 0.8333, 0.1748], ["N", 0.5, 0.0, 0.1748], ["N", 0.6667, 0.3333, 0.1748], ["N", 0.8333, 0.6667, 0.1748], ["N", 0.8333, 0.1667, 0.1748], ["Ga", 0.0, 0.5, 0.2154], ["Ga", 0.1667, 0.8333, 0.2154], ["Ga", 0.0, 0.0, 0.2154], ["Ga", 0.1667, 0.3333, 0.2154], ["Ga", 0.3333, 0.6667, 0.2154], ["Ga", 0.3333, 0.1667, 0.2154], ["Ga", 0.5, 0.5, 0.2154], ["Ga", 0.6667, 0.8333, 0.2154], ["Ga", 0.5, 0.0, 0.2154], ["Ga", 0.6667, 0.3333, 0.2154], ["Ga", 0.8333, 0.6667, 0.2154], ["Ga", 0.8333, 0.1667, 0.2154], ["N", 0.1667, 0.6667, 0.2287], ["N", 0.3333, 1.0, 0.2287], ["N", 0.1667, 0.1667, 0.2287], ["N", 0.3333, 0.5, 0.2287], ["N", 0.5, 0.8333, 0.2287], ["N", 0.5, 0.3333, 0.2287], ["N", 0.6667, 0.6667, 0.2287], ["N", 0.8333, 1.0, 0.2287], ["N", 0.6667, 0.1667, 0.2287], ["N", 0.8333, 0.5, 0.2287], ["N", 0.0, 0.8333, 0.2287], ["N", 1.0, 0.3333, 0.2287], ["H", 0.3333, 1.0, 0.2498], ["H", 0.1667, 0.1667, 0.2498], ["H", 0.3333, 0.5, 0.2498], ["H", 0.5, 0.8333, 0.2498], ["H", 0.6667, 0.6667, 0.2498], ["H", 0.6667, 0.1667, 0.2498], ["H", 0.8333, 0.5, 0.2498], ["H", 0.0, 0.8333, 0.2498], ["H", 1.0, 0.3333, 0.2498], ["O", 0.6944, 0.5883, 0.8552], ["Ga", 0.6556, 0.1891, 0.724], ["Ga", 0.5594, 0.372, 0.6962], ["N", 0.7987, 0.7628, 0.6646], ["O", 0.4762, 0.0293, 0.7182], ["Ga", 0.8841, 0.1011, 0.8688], ["Ga", 0.9113, 0.9405, 0.8187], ["Ga", 0.4732, 0.8384, 0.95], ["O", 0.2444, 0.7703, 0.8721], ["O", 0.4975, 0.5183, 0.62], ["N", 0.6955, 0.3146, 0.6941], ["O", 0.2954, 0.4809, 0.7182], ["O", 0.6217, 0.8904, 0.7736], ["Ga", 0.9817, 0.8255, 0.6409], ["N", 0.1003, 0.8615, 0.9161], ["Ga", 0.3165, 0.3164, 0.949], ["O", 0.6038, 0.4209, 0.8109], ["Ga", 0.7518, 0.0801, 0.7813], ["Ga", 0.5362, 0.0963, 0.8278], ["O", 0.5991, 0.551, 0.7068], ["O", 0.3287, 0.9401, 0.7743], ["N", 0.3369, 0.8003, 0.6645], ["Ga", 0.4864, 0.8298, 0.6387], ["O", 0.3804, 0.8198, 0.918], ["Ga", 0.5031, 0.1673, 0.9486], ["Ga", 0.6847, 0.6168, 0.8157], ["O", 0.8268, 0.2906, 0.913], ["O", 0.8919, 0.09, 0.6646], ["O", 0.1094, 0.051, 0.8237], ["Ga", 0.9058, 0.7337, 0.9228], ["O", 0.4743, 0.9046, 0.8354], ["O", 0.3197, 0.6846, 0.9649], ["Ga", 0.2202, 0.2963, 0.7081], ["N", 0.3267, 0.1515, 0.9604], ["O", 0.9035, 0.0475, 0.7867], ["Ga", 0.1181, 0.3676, 0.8265], ["O", 0.4748, 0.4765, 0.9636], ["O", 0.9139, 0.3305, 0.6652], ["O", 0.3685, 0.2379, 0.7127], ["Ga", 0.6335, 0.6359, 0.8878], ["O", 0.4997, 0.7763, 0.7193], ["Ga", 0.2018, 0.9036, 0.884], ["Ga", 0.2904, 0.1906, 0.8411], ["Ga", 0.921, 0.5633, 0.7447], ["Lu", 0.0405, 0.3179, 0.9259], ["O", 0.7774, 0.7784, 0.9089], ["O", 0.3212, 0.6516, 0.7699], ["O", 0.7824, 0.8711, 0.7141], ["O", 0.0721, 0.6215, 0.7695], ["O", 0.2852, 0.2931, 0.9125], ["O", 0.558, 0.6134, 0.7591], ["Ga", 0.2888, 0.9306, 0.6494], ["O", 0.6183, 0.9383, 0.6701], ["O", 0.0293, 0.5185, 0.6177], ["O", 0.4186, 0.109, 0.6622], ["N", 0.4888, 0.6793, 0.8736], ["O", 0.1815, 0.53, 0.9097], ["Lu", 0.3768, 0.1079, 0.7473], ["O", 0.5055, 0.0131, 0.9636], ["Ga", 0.21, 0.9735, 0.8015], ["O", 0.5349, 0.6509, 0.8159], ["Ga", 0.3326, 0.3657, 0.6396], ["O", 0.8009, 0.6616, 0.9594], ["N", 0.2063, 0.2366, 0.6709], ["Ga", 0.8299, 0.3058, 0.8345], ["O", 0.8739, 0.4882, 0.828], ["O", 0.96, 0.1235, 0.9039], ["O", 0.2759, 0.3561, 0.8355], ["N", 0.1454, 0.8194, 0.6233], ["Ga", 0.2646, 0.755, 0.8339], ["O", 0.1083, 0.3356, 0.7881], ["O", 0.861, 0.7543, 0.8066], ["N", 0.7937, 0.9393, 0.8463], ["O", 0.3271, 0.6754, 0.6195], ["O", 0.92, 0.5779, 0.9192], ["Ga", 0.405, 0.8535, 0.7006], ["Ga", 0.4082, 0.2556, 0.8954], ["Ga", 0.3313, 0.6772, 0.8925], ["Ga", 0.2661, 0.1099, 0.6812], ["O", 0.5102, 0.1731, 0.9102], ["O", 0.6812, 0.021, 0.886], ["Ga", 0.0832, 0.1645, 0.7726], ["Ga", 0.0043, 0.3571, 0.6323], ["O", 0.8546, 0.1933, 0.6171], ["Ga", 0.4806, 0.5973, 0.7256], ["O", 0.666, 0.2987, 0.6212], ["O", 0.5869, 0.2581, 0.7537], ["O", 0.1594, 0.8302, 0.9661], ["N", 0.703, 0.194, 0.8025], ["N", 0.9652, 0.2748, 0.8494], ["Ga", 0.6362, 0.5033, 0.9465], ["O", 0.9983, 0.9795, 0.9602], ["O", 0.9989, 0.4765, 0.9605], ["O", 0.4548, 0.3358, 0.8613], ["O", 0.2465, 0.5751, 0.8331], ["O", 0.2772, 0.0837, 0.8737], ["O", 0.1956, 0.0853, 0.771], ["O", 0.0103, 0.9922, 0.622], ["Ga", 0.2495, 0.7661, 0.7609], ["O", 0.5892, 0.4802, 0.9098], ["O", 0.3814, 0.1163, 0.8184], ["O", 0.6393, 0.8479, 0.9601], ["Ga", 0.8996, 0.4478, 0.6903], ["Ga", 0.7832, 0.7031, 0.7027], ["O", 0.1682, 0.3285, 0.9621], ["Ga", 0.6078, 0.8757, 0.8571], ["O", 0.5223, 0.9987, 0.6211], ["Ga", 0.5066, 0.2595, 0.6377], ["O", 0.8668, 0.1589, 0.9588], ["O", 0.0985, 0.2404, 0.7373], ["Ga", 0.6684, 0.1814, 0.8919], ["N", 0.1376, 0.9193, 0.6756], ["Ga", 0.7724, 0.9148, 0.6751], ["Ga", 0.6677, 0.9076, 0.7355], ["O", 0.7455, 0.1029, 0.7411], ["Ga", 0.966, 0.6418, 0.8048], ["O", 0.3451, 0.2187, 0.6186], ["Ga", 0.0516, 0.1452, 0.6448], ["O", 0.0444, 0.6112, 0.6723], ["Lu", 0.1385, 0.456, 0.7507], ["N", 0.9149, 0.6634, 0.7153], ["N", 0.1529, 0.3231, 0.6228], ["O", 0.5016, 0.3892, 0.6612], ["Ga", 0.162, 0.9806, 0.9474], ["O", 0.2328, 0.7754, 0.722], ["Lu", 0.1486, 0.6752, 0.9365], ["Ga", 0.1678, 0.666, 0.6399], ["N", 0.6556, 0.2404, 0.8557], ["Ga", 0.3971, 0.5476, 0.8429], ["Ga", 0.0892, 0.7589, 0.6975], ["Ga", 0.6818, 0.3471, 0.786], ["O", 0.634, 0.8067, 0.6212], ["Lu", 0.7164, 0.1503, 0.651], ["Ga", 0.4983, 0.7028, 0.7815], ["N", 0.661, 0.3473, 0.9594], ["O", 0.8149, 0.5235, 0.7756], ["Lu", 0.8325, 0.9789, 0.9353], ["N", 0.1371, 0.7942, 0.8175], ["Ga", 0.8323, 0.4131, 0.9392], ["Ga", 0.67, 0.6642, 0.6345], ["O", 0.8289, 0.6774, 0.6176], ["O", 0.9606, 0.4343, 0.7269], ["Ga", 0.6363, 0.3993, 0.8491]]}, "structure_after_r2scan": {"lattice_angstrom": [[9.567, 5.524, 0.0], [-9.567, 5.524, 0.0], [0.0, 0.0, 48.227]], "sites_fractional": [["Ga", 0.0068, 0.5072, 0.5796], ["Ga", 0.1676, 0.835, 0.5839], ["Ga", 0.0026, 0.9997, 0.5827], ["Ga", 0.1661, 0.3331, 0.5825], ["Ga", 0.3331, 0.6674, 0.5814], ["Ga", 0.3355, 0.1738, 0.5811], ["Ga", 0.5015, 0.5039, 0.5812], ["Ga", 0.6643, 0.8333, 0.5823], ["Ga", 0.5052, 0.0023, 0.5827], ["Ga", 0.6718, 0.3317, 0.5825], ["Ga", 0.8364, 0.6687, 0.5798], ["Ga", 0.8364, 0.1703, 0.5796], ["N", 0.1711, 0.6738, 0.5675], ["N", 0.3365, 0.0043, 0.5703], ["N", 0.166, 0.1671, 0.5685], ["N", 0.3327, 0.4993, 0.5686], ["N", 0.5007, 0.8346, 0.5683], ["N", 0.507, 0.3385, 0.5687], ["N", 0.6678, 0.6692, 0.5681], ["N", 0.8346, 0.999, 0.5695], ["N", 0.6679, 0.1667, 0.5677], ["N", 0.8349, 0.4996, 0.5686], ["N", 0.004, 0.8364, 0.5682], ["N", 0.0044, 0.3379, 0.5674], ["Ga", 0.1677, 0.6685, 0.5277], ["Ga", 0.3336, 1.0, 0.529], ["Ga", 0.1662, 0.1667, 0.5281], ["Ga", 0.3327, 0.4997, 0.5282], ["Ga", 0.5001, 0.8337, 0.5281], ["Ga", 0.5015, 0.3343, 0.5282], ["Ga", 0.6664, 0.6672, 0.5278], ["Ga", 0.8335, 0.9991, 0.5284], ["Ga", 0.6661, 0.1664, 0.5277], ["Ga", 0.833, 0.4992, 0.5279], ["Ga", 0.0015, 0.8344, 0.5281], ["Ga", 0.0013, 0.3341, 0.5275], ["N", 0.0, 0.5, 0.5147], ["N", 0.1667, 0.8333, 0.5147], ["N", 0.0, 0.0, 0.5147], ["N", 0.1667, 0.3333, 0.5147], ["N", 0.3333, 0.6667, 0.5147], ["N", 0.3333, 0.1667, 0.5147], ["N", 0.5, 0.5, 0.5147], ["N", 0.6667, 0.8333, 0.5147], ["N", 0.5, 0.0, 0.5147], ["N", 0.6667, 0.3333, 0.5147], ["N", 0.8333, 0.6667, 0.5147], ["N", 0.8333, 0.1667, 0.5147], ["Ga", 0.0, 0.5, 0.4741], ["Ga", 0.1667, 0.8333, 0.4741], ["Ga", 0.0, 0.0, 0.4741], ["Ga", 0.1667, 0.3333, 0.4741], ["Ga", 0.3333, 0.6667, 0.4741], ["Ga", 0.3333, 0.1667, 0.4741], ["Ga", 0.5, 0.5, 0.4741], ["Ga", 0.6667, 0.8333, 0.4741], ["Ga", 0.5, 0.0, 0.4741], ["Ga", 0.6667, 0.3333, 0.4741], ["Ga", 0.8333, 0.6667, 0.4741], ["Ga", 0.8333, 0.1667, 0.4741], ["N", 0.1667, 0.6667, 0.4608], ["N", 0.3333, 1.0, 0.4608], ["N", 0.1667, 0.1667, 0.4608], ["N", 0.3333, 0.5, 0.4608], ["N", 0.5, 0.8333, 0.4608], ["N", 0.5, 0.3333, 0.4608], ["N", 0.6667, 0.6667, 0.4608], ["N", 0.8333, 1.0, 0.4608], ["N", 0.6667, 0.1667, 0.4608], ["N", 0.8333, 0.5, 0.4608], ["N", 0.0, 0.8333, 0.4608], ["N", 1.0, 0.3333, 0.4608], ["Ga", 0.1667, 0.6667, 0.4202], ["Ga", 0.3333, 1.0, 0.4202], ["Ga", 0.1667, 0.1667, 0.4202], ["Ga", 0.3333, 0.5, 0.4202], ["Ga", 0.5, 0.8333, 0.4202], ["Ga", 0.5, 0.3333, 0.4202], ["Ga", 0.6667, 0.6667, 0.4202], ["Ga", 0.8333, 1.0, 0.4202], ["Ga", 0.6667, 0.1667, 0.4202], ["Ga", 0.8333, 0.5, 0.4202], ["Ga", 0.0, 0.8333, 0.4202], ["Ga", 1.0, 0.3333, 0.4202], ["N", 0.0, 0.5, 0.407], ["N", 0.1667, 0.8333, 0.407], ["N", 0.0, 0.0, 0.407], ["N", 0.1667, 0.3333, 0.407], ["N", 0.3333, 0.6667, 0.407], ["N", 0.3333, 0.1667, 0.407], ["N", 0.5, 0.5, 0.407], ["N", 0.6667, 0.8333, 0.407], ["N", 0.5, 0.0, 0.407], ["N", 0.6667, 0.3333, 0.407], ["N", 0.8333, 0.6667, 0.407], ["N", 0.8333, 0.1667, 0.407], ["Ga", 0.0, 0.5, 0.3664], ["Ga", 0.1667, 0.8333, 0.3664], ["Ga", 0.0, 0.0, 0.3664], ["Ga", 0.1667, 0.3333, 0.3664], ["Ga", 0.3333, 0.6667, 0.3664], ["Ga", 0.3333, 0.1667, 0.3664], ["Ga", 0.5, 0.5, 0.3664], ["Ga", 0.6667, 0.8333, 0.3664], ["Ga", 0.5, 0.0, 0.3664], ["Ga", 0.6667, 0.3333, 0.3664], ["Ga", 0.8333, 0.6667, 0.3664], ["Ga", 0.8333, 0.1667, 0.3664], ["N", 0.1667, 0.6667, 0.3531], ["N", 0.3333, 1.0, 0.3531], ["N", 0.1667, 0.1667, 0.3531], ["N", 0.3333, 0.5, 0.3531], ["N", 0.5, 0.8333, 0.3531], ["N", 0.5, 0.3333, 0.3531], ["N", 0.6667, 0.6667, 0.3531], ["N", 0.8333, 1.0, 0.3531], ["N", 0.6667, 0.1667, 0.3531], ["N", 0.8333, 0.5, 0.3531], ["N", 0.0, 0.8333, 0.3531], ["N", 1.0, 0.3333, 0.3531], ["H", 0.3333, 1.0, 0.3319], ["H", 0.1667, 0.1667, 0.3319], ["H", 0.3333, 0.5, 0.3319], ["H", 0.5, 0.8333, 0.3319], ["H", 0.6667, 0.6667, 0.3319], ["H", 0.6667, 0.1667, 0.3319], ["H", 0.8333, 0.5, 0.3319], ["H", 0.0, 0.8333, 0.3319], ["H", 1.0, 0.3333, 0.3319], ["Ga", 0.9986, 0.4947, 0.9995], ["Ga", 0.1654, 0.8294, 0.0033], ["Ga", 0.998, 0.9971, 0.9991], ["Ga", 0.1622, 0.3308, 0.0001], ["Ga", 0.328, 0.664, 0.0019], ["Ga", 0.3305, 0.1609, 0.0007], ["Ga", 0.4937, 0.4965, 0.0021], ["Ga", 0.661, 0.8321, 0.9988], ["Ga", 0.5013, 0.0026, 0.0024], ["Ga", 0.6685, 0.3368, 0.9995], ["Ga", 0.8325, 0.6692, 0.9985], ["Ga", 0.8371, 0.1645, 0.9962], ["N", 0.1601, 0.6598, 0.0146], ["N", 0.3333, 0.9985, 0.0149], ["N", 0.1641, 0.1636, 0.013], ["N", 0.3287, 0.4973, 0.0141], ["N", 0.4982, 0.8332, 0.0139], ["N", 0.4983, 0.33, 0.0137], ["N", 0.6635, 0.6661, 0.0123], ["N", 0.8308, 0.9962, 0.012], ["N", 0.6727, 0.1705, 0.0123], ["N", 0.8347, 0.5032, 0.0123], ["N", 0.996, 0.8316, 0.0136], ["N", 0.9969, 0.3293, 0.0131], ["Ga", 0.1653, 0.665, 0.0545], ["Ga", 0.3337, 0.0004, 0.0547], ["Ga", 0.166, 0.1661, 0.0536], ["Ga", 0.3322, 0.4993, 0.0542], ["Ga", 0.5003, 0.8334, 0.0541], ["Ga", 0.5, 0.3324, 0.054], ["Ga", 0.667, 0.6675, 0.0534], ["Ga", 0.8331, 0.0, 0.0529], ["Ga", 0.6691, 0.1681, 0.0532], ["Ga", 0.834, 0.501, 0.0532], ["Ga", 0.9984, 0.8331, 0.0538], ["Ga", 0.9991, 0.3324, 0.0534], ["N", 0.0, 0.5, 0.0671], ["N", 0.1667, 0.8333, 0.0671], ["N", 0.0, 0.0, 0.0671], ["N", 0.1667, 0.3333, 0.0671], ["N", 0.3333, 0.6667, 0.0671], ["N", 0.3333, 0.1667, 0.0671], ["N", 0.5, 0.5, 0.0671], ["N", 0.6667, 0.8333, 0.0671], ["N", 0.5, 0.0, 0.0671], ["N", 0.6667, 0.3333, 0.0671], ["N", 0.8333, 0.6667, 0.0671], ["N", 0.8333, 0.1667, 0.0671], ["Ga", 0.0, 0.5, 0.1077], ["Ga", 0.1667, 0.8333, 0.1077], ["Ga", 0.0, 0.0, 0.1077], ["Ga", 0.1667, 0.3333, 0.1077], ["Ga", 0.3333, 0.6667, 0.1077], ["Ga", 0.3333, 0.1667, 0.1077], ["Ga", 0.5, 0.5, 0.1077], ["Ga", 0.6667, 0.8333, 0.1077], ["Ga", 0.5, 0.0, 0.1077], ["Ga", 0.6667, 0.3333, 0.1077], ["Ga", 0.8333, 0.6667, 0.1077], ["Ga", 0.8333, 0.1667, 0.1077], ["N", 0.1667, 0.6667, 0.121], ["N", 0.3333, 1.0, 0.121], ["N", 0.1667, 0.1667, 0.121], ["N", 0.3333, 0.5, 0.121], ["N", 0.5, 0.8333, 0.121], ["N", 0.5, 0.3333, 0.121], ["N", 0.6667, 0.6667, 0.121], ["N", 0.8333, 1.0, 0.121], ["N", 0.6667, 0.1667, 0.121], ["N", 0.8333, 0.5, 0.121], ["N", 0.0, 0.8333, 0.121], ["N", 1.0, 0.3333, 0.121], ["Ga", 0.1667, 0.6667, 0.1616], ["Ga", 0.3333, 1.0, 0.1616], ["Ga", 0.1667, 0.1667, 0.1616], ["Ga", 0.3333, 0.5, 0.1616], ["Ga", 0.5, 0.8333, 0.1616], ["Ga", 0.5, 0.3333, 0.1616], ["Ga", 0.6667, 0.6667, 0.1616], ["Ga", 0.8333, 1.0, 0.1616], ["Ga", 0.6667, 0.1667, 0.1616], ["Ga", 0.8333, 0.5, 0.1616], ["Ga", 0.0, 0.8333, 0.1616], ["Ga", 1.0, 0.3333, 0.1616], ["N", 0.0, 0.5, 0.1748], ["N", 0.1667, 0.8333, 0.1748], ["N", 0.0, 0.0, 0.1748], ["N", 0.1667, 0.3333, 0.1748], ["N", 0.3333, 0.6667, 0.1748], ["N", 0.3333, 0.1667, 0.1748], ["N", 0.5, 0.5, 0.1748], ["N", 0.6667, 0.8333, 0.1748], ["N", 0.5, 0.0, 0.1748], ["N", 0.6667, 0.3333, 0.1748], ["N", 0.8333, 0.6667, 0.1748], ["N", 0.8333, 0.1667, 0.1748], ["Ga", 0.0, 0.5, 0.2154], ["Ga", 0.1667, 0.8333, 0.2154], ["Ga", 0.0, 0.0, 0.2154], ["Ga", 0.1667, 0.3333, 0.2154], ["Ga", 0.3333, 0.6667, 0.2154], ["Ga", 0.3333, 0.1667, 0.2154], ["Ga", 0.5, 0.5, 0.2154], ["Ga", 0.6667, 0.8333, 0.2154], ["Ga", 0.5, 0.0, 0.2154], ["Ga", 0.6667, 0.3333, 0.2154], ["Ga", 0.8333, 0.6667, 0.2154], ["Ga", 0.8333, 0.1667, 0.2154], ["N", 0.1667, 0.6667, 0.2287], ["N", 0.3333, 1.0, 0.2287], ["N", 0.1667, 0.1667, 0.2287], ["N", 0.3333, 0.5, 0.2287], ["N", 0.5, 0.8333, 0.2287], ["N", 0.5, 0.3333, 0.2287], ["N", 0.6667, 0.6667, 0.2287], ["N", 0.8333, 1.0, 0.2287], ["N", 0.6667, 0.1667, 0.2287], ["N", 0.8333, 0.5, 0.2287], ["N", 0.0, 0.8333, 0.2287], ["N", 1.0, 0.3333, 0.2287], ["H", 0.3333, 1.0, 0.2498], ["H", 0.1667, 0.1667, 0.2498], ["H", 0.3333, 0.5, 0.2498], ["H", 0.5, 0.8333, 0.2498], ["H", 0.6667, 0.6667, 0.2498], ["H", 0.6667, 0.1667, 0.2498], ["H", 0.8333, 0.5, 0.2498], ["H", 0.0, 0.8333, 0.2498], ["H", 1.0, 0.3333, 0.2498], ["O", 0.6984, 0.5895, 0.8559], ["Ga", 0.6651, 0.1962, 0.7243], ["Ga", 0.5682, 0.3786, 0.6963], ["N", 0.8043, 0.7668, 0.6648], ["O", 0.4862, 0.0368, 0.7177], ["Ga", 0.89, 0.1032, 0.8686], ["Ga", 0.9185, 0.9445, 0.8185], ["Ga", 0.475, 0.8385, 0.9498], ["O", 0.2483, 0.7679, 0.8719], ["O", 0.5019, 0.5214, 0.6201], ["N", 0.7044, 0.3221, 0.6944], ["O", 0.3035, 0.4874, 0.7176], ["O", 0.6306, 0.8942, 0.7739], ["Ga", 0.9864, 0.8288, 0.6411], ["N", 0.1022, 0.86, 0.9156], ["Ga", 0.3195, 0.3159, 0.9488], ["O", 0.6143, 0.4249, 0.8118], ["Ga", 0.7594, 0.0843, 0.7818], ["Ga", 0.5446, 0.1012, 0.8277], ["O", 0.6069, 0.5579, 0.7061], ["O", 0.3393, 0.9446, 0.7747], ["N", 0.3422, 0.8035, 0.6644], ["Ga", 0.4903, 0.8331, 0.6387], ["O", 0.3842, 0.8192, 0.9177], ["Ga", 0.5049, 0.1676, 0.9485], ["Ga", 0.6956, 0.6207, 0.8166], ["O", 0.8289, 0.2905, 0.9131], ["O", 0.8966, 0.0922, 0.6635], ["O", 0.1169, 0.0569, 0.8229], ["Ga", 0.9079, 0.7335, 0.9228], ["O", 0.4814, 0.9086, 0.8355], ["O", 0.3211, 0.6859, 0.9649], ["Ga", 0.2287, 0.3021, 0.708], ["N", 0.3283, 0.1505, 0.9602], ["O", 0.9109, 0.0508, 0.7864], ["Ga", 0.1262, 0.3717, 0.8264], ["O", 0.4763, 0.4765, 0.9635], ["O", 0.9219, 0.334, 0.6653], ["O", 0.3764, 0.2431, 0.7126], ["Ga", 0.637, 0.639, 0.8881], ["O", 0.5096, 0.7834, 0.7191], ["Ga", 0.1991, 0.8973, 0.8829], ["Ga", 0.2956, 0.1934, 0.8406], ["Ga", 0.931, 0.5711, 0.745], ["Lu", 0.0427, 0.3188, 0.926], ["O", 0.7827, 0.7826, 0.9088], ["O", 0.3313, 0.6557, 0.7695], ["O", 0.7907, 0.8778, 0.7141], ["O", 0.0829, 0.6295, 0.7698], ["O", 0.288, 0.291, 0.9123], ["O", 0.5666, 0.618, 0.7585], ["Ga", 0.2923, 0.9328, 0.6496], ["O", 0.6234, 0.9416, 0.6701], ["O", 0.0335, 0.52, 0.6178], ["O", 0.4246, 0.1118, 0.6621], ["N", 0.4935, 0.6813, 0.8733], ["O", 0.1853, 0.53, 0.9099], ["Lu", 0.3844, 0.1107, 0.7472], ["O", 0.5071, 0.0132, 0.9635], ["Ga", 0.2191, 0.9783, 0.8013], ["O", 0.5443, 0.6532, 0.8157], ["Ga", 0.3375, 0.3683, 0.6397], ["O", 0.8033, 0.6626, 0.9595], ["N", 0.2131, 0.2398, 0.6708], ["Ga", 0.8387, 0.3118, 0.8348], ["O", 0.8927, 0.4954, 0.8284], ["O", 0.9646, 0.1252, 0.904], ["O", 0.2853, 0.3606, 0.8346], ["N", 0.149, 0.8208, 0.6234], ["Ga", 0.2739, 0.7597, 0.8337], ["O", 0.1149, 0.3391, 0.7881], ["O", 0.8705, 0.7584, 0.807], ["N", 0.7995, 0.9418, 0.846], ["O", 0.3303, 0.6793, 0.6193], ["O", 0.9216, 0.5775, 0.9192], ["Ga", 0.4155, 0.8608, 0.7003], ["Ga", 0.4011, 0.2415, 0.895], ["Ga", 0.3351, 0.6766, 0.8923], ["Ga", 0.2746, 0.115, 0.6816], ["O", 0.5106, 0.1686, 0.9101], ["O", 0.6864, 0.0219, 0.886], ["Ga", 0.0914, 0.1681, 0.7726], ["Ga", 0.0098, 0.3589, 0.6324], ["O", 0.8575, 0.1991, 0.6168], ["Ga", 0.4884, 0.604, 0.7251], ["O", 0.6694, 0.3009, 0.621], ["O", 0.5942, 0.2631, 0.7539], ["O", 0.1615, 0.8301, 0.966], ["N", 0.7111, 0.1989, 0.8027], ["N", 0.9722, 0.2748, 0.8488], ["Ga", 0.6387, 0.5049, 0.9466], ["O", 0.0006, 0.9795, 0.96], ["O", 0.0001, 0.4772, 0.9605], ["O", 0.4563, 0.3316, 0.8621], ["O", 0.2552, 0.5793, 0.8323], ["O", 0.2747, 0.0786, 0.8729], ["O", 0.202, 0.0868, 0.7705], ["O", 0.0171, 0.9953, 0.6218], ["Ga", 0.2607, 0.7718, 0.7607], ["O", 0.5973, 0.4863, 0.91], ["O", 0.3898, 0.1216, 0.8183], ["O", 0.6407, 0.8474, 0.96], ["Ga", 0.9084, 0.4509, 0.6904], ["Ga", 0.7922, 0.7097, 0.7032], ["O", 0.1712, 0.3278, 0.962], ["Ga", 0.6138, 0.8779, 0.8572], ["O", 0.5283, 0.0016, 0.6208], ["Ga", 0.5111, 0.2619, 0.6379], ["O", 0.8691, 0.1589, 0.959], ["O", 0.1089, 0.2469, 0.7374], ["Ga", 0.6716, 0.1809, 0.8919], ["N", 0.1449, 0.925, 0.6755], ["Ga", 0.7783, 0.9191, 0.6755], ["Ga", 0.6768, 0.9134, 0.736], ["O", 0.7531, 0.1084, 0.7415], ["Ga", 0.9775, 0.6464, 0.8049], ["O", 0.3501, 0.2216, 0.6186], ["Ga", 0.0591, 0.1477, 0.6449], ["O", 0.0498, 0.6164, 0.6727], ["Lu", 0.1484, 0.4619, 0.7509], ["N", 0.9267, 0.6771, 0.7167], ["N", 0.1572, 0.3242, 0.6227], ["O", 0.5075, 0.3917, 0.6613], ["Ga", 0.1635, 0.9792, 0.9471], ["O", 0.2438, 0.7856, 0.722], ["Lu", 0.15, 0.6751, 0.9361], ["Ga", 0.1712, 0.6684, 0.6402], ["N", 0.6635, 0.2444, 0.8559], ["Ga", 0.4051, 0.5518, 0.8423], ["Ga", 0.098, 0.7662, 0.698], ["Ga", 0.6893, 0.3504, 0.7862], ["O", 0.6361, 0.8076, 0.6211], ["Lu", 0.7221, 0.1545, 0.6513], ["Ga", 0.508, 0.7059, 0.7814], ["N", 0.6617, 0.3476, 0.9593], ["O", 0.8244, 0.5256, 0.776], ["Lu", 0.8346, 0.9789, 0.9349], ["N", 0.1459, 0.8012, 0.8183], ["Ga", 0.833, 0.4128, 0.9391], ["Ga", 0.675, 0.668, 0.635], ["O", 0.8327, 0.683, 0.6174], ["O", 0.9709, 0.4426, 0.7269], ["Ga", 0.6375, 0.3994, 0.8502]]}, "definitions": "The barrier for holes is the channel's valence edge less the insulator's, and that for electrons is the insulator's conduction edge less the channel's. By our own rule, the glass's valence edge passes over one filled level for every 20 anions, which in oxides usually puts it 0.2 to 0.7 eV under the highest, and with nitrogen can put it further. Its conduction edge passes over up to as many empty levels that are spread over fewer than ten atoms.", "run_times": ["r²SCAN and HSE06 on the channel's crystal (4 atoms): 11 s on 16 vCPUs (Intel Xeon).", "melt, quench and vibrations of the glass with PET-MAD, 6 runs (123 atoms): 1,770 to 2,508 s each on 4 vCPUs (AMD EPYC).", "r²SCAN relaxation of the glass in the DFT code, 6 runs (123 atoms): 334 to 1,331 s each on 16 vCPUs (Intel Xeon).", "levels of the glass in the DFT code, once with HSE06 and twice with dielectric-dependent PBE0, 6 runs (123 atoms): 601 to 1,377 s each on 16 vCPUs (Intel Xeon).", "melt and quench of the insulator on the channel with PET-MAD, 10 runs (311 atoms): 1,170 to 2,218 s each on 16 vCPUs (AMD EPYC).", "r²SCAN relaxation of the stack in the DFT code, 10 runs (401 atoms): 516 to 1,323 s each on 16 vCPUs (Intel Xeon)."]}